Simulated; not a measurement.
{"formula": "Sc6NiRu5", "space_group": "Immm", "property": "plasma frequency and Fermi velocity", "method": {"name": "r²SCAN", "program": "The DFT code and BoltzTraP2 26.3.1", "known_error": "In our tests on 28 metals, its plasma frequencies missed the measured ones by 13% in the median and were mostly too high, most of all in the magnets Fe and FeSn, at 1.7 and 2.6 times the measured."}, "notes": ["BoltzTraP2 interpolated the bands from 3306 irreducible k-points. The sums over the Fermi surface are at 300 K, without spin–orbit coupling. The plasma frequency is Drude's, unscreened. All electrons are taken to have one mean free path λ, which isn't calculated. Correlations that make electrons heavier are left out."], "values": {"plasma_frequency_eV": 5.86, "rms_fermi_velocity_1e5_m_per_s": 6.37, "resistivity_times_mean_free_path_1e-16_ohm_m2": 9.62, "lowest_plasma_frequency_eV": 5.43, "highest_plasma_frequency_eV": 6.34, "resistivity_times_mean_free_path_along_best_axis_1e-16_ohm_m2": 8.26, "resistivity_times_mean_free_path_along_worst_axis_1e-16_ohm_m2": 11.1}, "structure": {"cell": {"a": 4.505, "b": 6.379, "c": 13.494}, "sites": [["Sc", "4g", 0, 0.253, 0], ["Sc", "8l", 0, 0.2482, 0.3323], ["Ni", "2b", 0, 0.5, 0.5], ["Ru", "2c", 0.5, 0.5, 0], ["Ru", "4i", 0, 0, 0.164], ["Ru", "4j", 0.5, 0, 0.3334]], "relaxed_in": "r²SCAN", "starting_structure": "a calculated one from the Alexandria database"}, "ground_state": {"method": "r²SCAN", "program": "dft", "energy_above_hull_meV_per_atom": 0, "magnetic_order": "none"}, "notes_on_the_results": {"notes": ["The plasma frequency is 6.34 eV along b, 5.77 along c and 5.43 along a, with a root mean square of 5.86. On their own k-mesh, these sums have 0.52 states per eV and atom at the Fermi level.", "The resistivity times λ is 8.26 × 10⁻¹⁶ Ω m² along b, 9.93 along c and 11.1 along a, with a harmonic mean of 9.62."]}, "run_times": {"this_property": ["r²SCAN single point with band energies, 12 runs (12 atoms, 240 k-points): from 15 s (bands at 77 k-points) to 39 s (bands at 1,102 k-points) on 16 vCPUs, summing to 4.7 min.", "BoltzTraP2, band interpolation and Boltzmann transport, 4 runs (12 atoms, 9 bands): from 5 s (77 irreducible k-points) to 13 s (1,178 irreducible k-points) on 4 vCPUs (AMD EPYC), summing to 33 s.", "BoltzTraP2, band interpolation and Boltzmann transport (12 atoms, 9 bands, 3,306 irreducible k-points): 64 s on 32 vCPUs (AMD EPYC).", "Together these used 1.9 vCPU-hours."]}}